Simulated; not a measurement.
{"formula": "Ba2ZrTiO6", "space_group": "Fm-3m", "property": "point defect", "of": {"defect": "Al on Ti's site"}, "method": {"name": "HSE06 supercell at one k-point, with the atoms held where r²SCAN left them after a search in PBEsol, and corrected for its size", "program": "VASP 6.6.1, with our DFT code for the band gap and the permittivities, and pydefect 0.10.1 for the correction", "known_error": "Only two deep acceptors' levels were checked, which were 0.06 and 0.13 eV deeper than measured; it binds localised holes less deeply than our study in r²SCAN, by up to 2 eV in the widest gaps."}, "notes": ["Charges from +3 to −1 were calculated, in a supercell of 60 atoms whose images lie 10.0 Å apart. There, at one mean-value k-point, away from Γ, VASP relaxed twelve defect structures with PBEsol, and then, with r²SCAN, the best at each charge that the defect held. A relaxation stops, often at its first step in the second functional, once it is predicted to gain under 4 meV more in the first or 8 meV in the second, and that gain is counted. One that runs out of steps may have up to 50 meV left. The size correction (after Kumagai and Oba) uses a static permittivity of 130.", "This Al has no valence electron left to give once the defect's charge is −1, so at +1 the further holes are on the host's atoms, some of which may have formed a new bond. Only the nearest neighbours are listed, so longer bonds may be left out.", "In such a compound of Ti, HSE06's gap may be too wide as well as too narrow, and the levels' depths err with it.", "The remaining notes are on the crystal's structure and ground state.", "The gap in r²SCAN is typically 20 to 30% too narrow, by our tests."], "caution": "Some of these results are doubtful; see the notes after them.", "values": {"host_band_gap_eV": 3.87, "stable_charges": [1, -1], "transition_levels": [{"charges": "+1/-1", "above_valence_band_eV": 0.58, "below_conduction_band_eV": 3.29}]}, "structure": {"cell": {"a": 8.191}, "sites": [["Ba", "8c", 0.25, 0.25, 0.25], ["Zr", "4a", 0, 0, 0], ["Ti", "4b", 0.5, 0.5, 0.5], ["O", "24e", 0.2573, 0, 0]], "relaxed_in": "r²SCAN", "starting_structure": "a calculated one from the Open Quantum Materials Database"}, "ground_state": {"method": "r²SCAN", "program": "our DFT code", "energy_above_hull_meV_per_atom": 1, "magnetic_order": "none"}, "notes_on_the_results": {"notes": ["VASP then ran HSE06 on three of the defect's structures and on the perfect cell, with the atoms held. Those are the states that were stable in r²SCAN or might become so, and the hybrid hasn't tested any other charge. The valence-band top is the perfect cell's highest level, moved by r²SCAN's step from its k-point to the true top, and the gap of 3.9 eV is HSE06's by our DFT code.", "As the Fermi level rises through the gap, the defect's charge goes from +1 to −1. (+1/−1) lies 0.58 eV above the valence-band top and 3.29 eV below the conduction-band bottom. It takes more than one electron at once (negative U), and there the charge 0 lies 0.18 eV higher.", "Counting from the valence-band top, the study from r²SCAN's energies, in the same gap, has (+1/0) unsettled at 0.37 eV; (0/−1) at 0.59 eV. That study's energy at a charge of 0 isn't plain r²SCAN's, whose self-interaction tends to spread a carrier. The trapped hole's energy is taken from its orbital, as calculated in the same structure without that carrier.", "At a charge of −1, it has 6 O at 1.98 Å, where Ti had 6 O at 1.99 Å. At a charge of +1, it has 6 O at 1.82 to 2.01 Å, where Ti had 6 O at 1.99 Å, and lies 0.3 Å off the site.", "At a charge of +1, HSE06 leaves a force of 0.8 eV/Å, net of any in the perfect cell, on an atom, so that state might gain up to some tenths of an eV by relaxing. With self-interaction taken out, the study in r²SCAN traps a hole 0.59 eV from the valence-band top, at a charge of 0. Methods can differ by half an eV or more on such a carrier, even on one structure."]}, "run_times": {"this_property": ["Our DFT code, r²SCAN single point (10 atoms, 4×4×4 k-mesh): 6 s on 4 vCPUs (AMD EPYC).", "Our DFT code, HSE06 single point (10 atoms, 4×4×4 k-mesh): 10 s on 16 vCPUs (AMD EPYC).", "Our DFT code, r²SCAN single point with band energies (10 atoms, 5×5×5 k-mesh, bands at 4 k-points): 5 s on 4 vCPUs (AMD EPYC).", "Our DFT code, r²SCAN DFPT Γ-point phonons, permittivity and Born charges with their ground state (10 atoms, 5×5×5 k-mesh, further k-points of its own for the field's response): 14 s on 16 vCPUs (AMD EPYC).", "pydefect, finite-size charge corrections, 20 runs: 2 to 3 s each on 4 vCPUs, summing to 56 s.", "Its runs, timed or not, include those on the perfect crystal, and the semilocal search for the defect's structures."]}}